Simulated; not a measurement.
{"title": "Diffusion of K through Au, by vacancies", "series": ["Guests in Au, on the host's site", "K in elemental metals, on the host's site"], "method": "Plane-wave PAW DFT in our DFT code, in a neutral periodic cell of the ideal crystal, of fixed size, at 0 K, with no zero-point energy or spin–orbit coupling. The learned potential PET-MAD-S 1.6 proposed starting structures, and gives none of the values. r²SCAN relaxed them with quicker settings: a 2×2×2 k-mesh, a smearing of 0.2 eV, coarser grids, larger cores for a host's late metals, and plane waves that fade out around 390 eV. r²SCAN's energies are single points at those structures, on a 6×6×6 mesh (interpolated from a coarser one) with that cutoff at 450 eV and a search for lower electronic and magnetic states, and are extrapolated from a smearing of 0.1 eV to none. PBEsol, RPBE and optB86b-vdW gave single points on the coarse mesh, with spin only where r²SCAN has moments and with those structures stretched to each one's own lattice, and take r²SCAN's correction for the mesh.", "search": "The potential found 3 forms and tried 32 paths between them. r²SCAN then made 4 relaxations, screened the saddles that could matter by single points, and made 5 climbing-image elastic bands, from bent starts. No saddle's vibrations were calculated. The search allows one vacancy, within 5.3 Å of the guest, and at most one host atom on a wrong site, so it leaves out clusters of vacancies. This is diffusion through the perfect lattice, while in a real film grain boundaries are often much faster.", "definitions": "The migration barrier is the highest saddle of the lowest path found on which the guest can travel without end, over the defect's lowest form. The pair has to travel as a whole, so the vacancy must also get round the guest, or leave it and come back. A binding energy is positive where the two attract. The activation energies are the highest saddle over the lone guest on its site, with and without the cost of making the vacancy, and hold at low temperature while few guests are paired. But where a vacancy costs less than the binding energy, most guests on these sites are paired in equilibrium, so the one with equilibrium vacancies counts from the pair, and equals the migration barrier. Clusters aren't allowed for. A guest that prefers another sort of site has to pay that difference too. A removed host atom joins the host. A relaxation volume is by how much the defect would swell a free crystal, and directions are on the conventional cell's three axes.", "known_errors": "Against measurements, the main method's activation energies were 7% off on average (0.23 eV, and at worst 32% too low, for Pt in Pt) for self-diffusion in 9 metals, and 6% off on average (0.22 eV, and at worst 17% too high, for Al in Zr) for 14 solutes in Ni, W, Ti and Zr. Differences between guests in one host were off by 0.28 eV, which is 74% of their mean size, and 10 of the 11 over 0.3 eV had the right sign. That misses our mark for the differences. The barrier wasn't checked apart from the other terms. In tests, a final mesh 1.6 times as dense moved 9 barriers by 0.01 eV on average (0.4% of their size, and 0.03 eV at most), and 21 vacancies' formation energies by 0.03 eV on average (1.4% of their size, and 0.13 eV at most). Cells of twice the size moved 14 barriers by 0.09 eV on average (3.0% of their size, and 0.39 eV at most), and 12 vacancies' formation energies by 0.07 eV on average (2.3% of their size, and 0.29 eV at most). VASP in our DFT code's place moved 7 barriers by 0.01 eV on average (0.3% of their size, and 0.02 eV at most), and 4 vacancies' formation energies by 0.01 eV on average (0.3% of their size, and 0.02 eV at most). The search can miss a lower path or form. Of 53 routes that a test searched again, twice as hard and with other potentials, 4 ended with a saddle or a resting form over 0.1 eV lower, and 2 with one that much higher, by up to 23% of the barrier. Binding energies are less sure in proportion. The denser mesh moved 7 of them by 0.03 eV on average (9% of their size, and 0.06 eV at most), and the larger cells moved 10 by 0.04 eV (10%, and 0.14 eV at most).", "host": {"name": "Au", "structure": "face-centred cubic", "space_group": "Fm-3m (225)", "r²SCAN lattice constants, Å": [4.125, 4.125, 4.125], "r²SCAN bulk modulus, GPa": 154, "supercell": "108 sites, at least 12.37 Å from their images"}, "values": {"migration barrier, eV": {"r²SCAN": 0.49, "PBEsol": 0.59, "RPBE": 0.49, "optB86b-vdW": 0.49}, "vacancy's formation energy, eV": {"r²SCAN": 0.43, "PBEsol": 0.66, "RPBE": 0.29, "optB86b-vdW": 0.61}, "activation energy with equilibrium vacancies, eV": {"r²SCAN": 0.51, "PBEsol": 0.88, "RPBE": 0.49, "optB86b-vdW": 0.77}, "binding energy of the lowest pair, eV": {"r²SCAN": 0.41, "PBEsol": 0.37, "RPBE": 0.44, "optB86b-vdW": 0.34}, "activation energy at a fixed concentration of vacancies, eV": {"r²SCAN": 0.08, "PBEsol": 0.22, "RPBE": 0.05, "optB86b-vdW": 0.16}, "r²SCAN binding energy of a pair 5.05 Å apart, partly with the quicker settings, eV": 0.03, "the path's highest hop that moves the guest": {"in which": "an atom of Au moves 2.65 Å", "its top over the lowest pair, eV": {"r²SCAN": 0.49, "PBEsol": 0.59, "RPBE": 0.49, "optB86b-vdW": 0.49}}, "directions": "That barrier is for travel in all three dimensions.", "agreement": "r²SCAN, PBEsol, RPBE and optB86b-vdW put the migration barrier from 0.49 to 0.59 eV, a spread of 20% of r²SCAN's value."}, "rates": {"about": "Each is log₁₀ of a rate in s⁻¹, as ν exp(−E/kT) with that functional's energy. ν is 1.3 THz, the frequency in a sine-shaped well of the limiting hop's r²SCAN height, length and mass. That leaves out the entropy and the number of equivalent hops, which can add two or more decades, and an error of 0.1 eV is 0.75 decades at 400 °C.", "one pair's passages over the highest saddle": {"100 °C": {"r²SCAN": 5.5, "PBEsol": 4.1, "RPBE": 5.4, "optB86b-vdW": 5.4}, "400 °C": {"r²SCAN": 8.4, "PBEsol": 7.7, "RPBE": 8.4, "optB86b-vdW": 8.4}, "800 °C": {"r²SCAN": 9.8, "PBEsol": 9.3, "RPBE": 9.8, "optB86b-vdW": 9.8}}, "one guest atom's, with equilibrium vacancies": {"100 °C": {"r²SCAN": 5.3, "PBEsol": 0.3, "RPBE": 5.4, "optB86b-vdW": 1.7}, "400 °C": {"r²SCAN": 8.3, "PBEsol": 5.5, "RPBE": 8.4, "optB86b-vdW": 6.3}, "800 °C": {"r²SCAN": 9.7, "PBEsol": 8.0, "RPBE": 9.8, "optB86b-vdW": 8.5}}}, "the lowest form, in r²SCAN": {"form": "The guest lies off the sites, 0.93 Å from the nearest. Empty sites: Au (0.9 Å from the guest), Au (2.0 Å from the guest).", "guest's nearest atoms' distances, Å": {"Au": [2.93, 2.93, 2.93, 2.93, 3.13, 3.13, 3.39, 3.39, 3.4, 3.4, 3.44, 3.44, 3.67]}, "guest's Bader charge, e": 0.73, "guest's Bader volume, Å³": 15.9, "guest's moment, μB": 0.0, "relaxation volume, Å³": 8.0, "atoms around the guest (x y z from it, Å)": "Au -1.59 0.80 2.32; Au 0.80 -1.59 2.32; Au 0.80 -1.58 -2.32; Au -1.58 0.80 -2.32; Au 2.77 -1.46 0.00; Au -1.46 2.77 0.00; Au 0.58 2.65 -2.03; Au 0.58 2.65 2.03; Au 2.65 0.58 -2.04; Au 2.65 0.58 2.03; Au -3.38 0.67 0.00; Au 0.67 -3.38 0.00"}, "the highest saddle, in r²SCAN": {"on a hop in which": "an atom of Au moves 2.65 Å", "that atom's nearest atoms' distances, Å": {"Au": [2.69, 2.72, 2.72, 2.72, 3.02, 3.02, 3.31, 3.34, 3.46, 3.46], "K": [3.15]}, "guest's nearest atoms' distances, Å": {"Au": [2.97, 2.97, 2.98, 3.01, 3.04, 3.05, 3.11, 3.11, 3.12, 3.14, 3.15, 3.19, 3.76]}, "guest's Bader charge, e": 0.7, "guest's Bader volume, Å³": 14.3, "guest's moment, μB": 0.0, "relaxation volume, Å³": 7.9, "atoms around the guest (x y z from it, Å)": "Au 2.22 -1.95 0.31; Au 2.22 0.29 -1.95; Au -2.24 0.20 -1.96; Au -2.26 -1.96 0.37; Au -0.02 2.36 -1.91; Au -0.01 -1.89 2.39; Au 2.08 0.21 2.30; Au 2.07 2.32 0.18; Au -2.10 2.30 0.17; Au -2.10 0.23 2.32; Au -0.76 -2.43 -1.85; Au -0.01 2.27 2.24"}, "path": {"about": "Energies here are r²SCAN's with the quicker settings, over form A, which is the lowest with the final ones. These hops can be repeated without end, and each round advances the guest by 1.46 Å along [1 0 1] on average.", "forms": {"A": {"energy, eV": 0.0, "form": "The guest lies off the sites, 0.93 Å from the nearest. Empty sites: Au (0.9 Å from the guest), Au (2.0 Å from the guest)."}, "B": {"energy, eV": 0.39, "form": "The guest is on a site of Au, 0.03 Å from its centre. Empty site: Au (5.0 Å from the guest)."}}, "hops": [{"from": "A", "to": "B", "in which": "an atom of Au moves 2.65 Å", "top, eV": 0.46}, {"from": "B", "to": "A", "in which": "an atom of Au moves 2.65 Å", "top, eV": 0.46}, {"from": "A", "to": "A", "in which": "the guest moves 1.05 Å", "top, eV": 0.01}]}, "run_times": ["r²SCAN relaxation of the perfect supercell, in our DFT code (108 atoms): 112 s on 16 vCPUs (AMD EPYC).", "r²SCAN single points at the full cutoff, on the fine mesh with a search for lower electronic states, and on the coarse mesh, in our DFT code, 5 runs (107 to 108 atoms): 38 to 47 s each on one H100.", "single points in PBEsol, RPBE, optB86b-vdW, in our DFT code, 4 runs (107 to 108 atoms): 10 to 16 s each on one H100.", "relaxations of a reference crystal or molecule in each functional, in our DFT code, 4 runs (1 to 2 atoms): 7 to 15 s each on 8 vCPUs (AMD EPYC, Intel Xeon).", "a search for forms and paths with the learned potential PET-MAD-S 1.6, which only proposes structures (107 atoms): 302 s on 8 vCPUs (Intel Xeon).", "a stretch of the search for the lowest path, which is many r²SCAN relaxations and elastic bands, in our DFT code (107 atoms): 107 s on one H100.", "a search for single sites' forms with the learned potential PET-MAD-S 1.6, which only proposes structures, 2 runs (107 to 108 atoms): 93 to 205 s each on 4 vCPUs (AMD EPYC, Intel Xeon).", "r²SCAN relaxations of one site, in our DFT code, 2 runs (107 to 108 atoms): 84 to 154 s each on 8 vCPUs (AMD EPYC, AMD EPYC 9755)."]}